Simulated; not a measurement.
{"step": "O2* → 2 O*", "covered_by": "(EtCp)*, 3 in the cell, or 1.6 a nm²", "abbreviations": {"EtCp": "ethylcyclopentadienyl, C7H9"}, "face": "Ir(211)", "about": "Part of a network of reactions for the thermal atomic layer deposition of Ir on itself. The slab was cut from the crystal at rev-vdW-DF2's lattice (a = 3.859 Å), and is 8.5 Å thick, with its lowest 50% of atoms held. It has (111) terraces three atoms wide, between (100) steps. In rev-vdW-DF2's tests of this slab with Cl, CO and an adatom, a finer k-mesh than the energies' moved an energy of adsorption by up to 0.008 eV (0.4%), a wider cell (where the site was the same) by 0.009 eV (0.5%), and more held layers by 0.02 eV (1.2%), where the percentages are of those energies' mean size.", "method": "Plane-wave PAW DFT in our DFT code. rev-vdW-DF2 made the structures and vibrations, from starts that learned potentials proposed, and r²SCAN+rVV10, optB88-vdW and RPBE are single points on those structures. optB88-vdW is close kin to rev-vdW-DF2, so their agreement shows little. RPBE has no dispersion, so it binds large fragments too weakly, to the slab and to each other. A star marks what is adsorbed. Energies are electronic, with no zero-point energy unless they say so. PET-MAD ran with D3 dispersion. The slab is Ir120, with its lowest 60 atoms held, in a cell of 1.82 nm² by 27.5 Å, with a dipole correction. Its k-mesh is 2×2 shifted for structures and 2×2 shifted for energies, which are extrapolated from a Gaussian smearing of 0.2 eV. Each energy had a search for lower electronic states. rev-vdW-DF2's also tested for a magnet, and the other methods have spin only where it found one. In a bond or a structure the slab's atoms are marked (s) and the layer's (l), and z is from the slab's highest atom under the layer alone. Atoms count as bonded within 1.22 times the sum of their covalent radii plus 0.1 Å, and hollows of different stacking aren't told apart. Wavenumbers are with the slab held still, so by the reduced mass the stretch of a bond to one of its atoms is too low, by up to about half where that atom is much the lighter. The layer is held still too, so the stretch of a heavy atom's bond to one of its light atoms can be several times too low. The layer's copies are spectators, and whatever the equation names is added to them. Every structure has that same count, which stay whole on the slab but are arranged anew, and its energy is taken against the layer alone, as its own search arranged it, which needn't be the lowest way. What is added can squeeze the spectators into the rest of a small cell, which can cost more than on a wide face at this coverage. Only a metal atom that is added, bare or in a complex, may bond to spectators, and not if one of its ligands is their like. Any other bond to one counts as another species, and so as another step. Whether such a layer would form, or last at a process's temperature, isn't tested here. Each reactant and product is at its lowest found, in a cell of its own with the whole layer. But O2* was sought by landing the free molecule, so a lower form may lie behind a barrier. A path may pass through such a form, and the values still count from the given one.", "the_layer_alone_in_rev-vdW-DF2": {"copies_by_their_bonds": {"C to 1 Ir (×5)": 2, "C to 1 Ir (×4)": 1}}, "search": "The learned potential PET-MAD began 18 scans and 40 guesses with the bonds half made, tried tops in 64 further arrangements of the spectators, and refined the lowest. DFT tried 4 of its lowest paths, and a lower one may exist. Moves between sites, of the spectators too, are taken to be faster than the step.", "known_errors": ["Against 15 barriers of small molecules on Ru, Rh, Ir and NiAl, derived from measurements (three are those of functionals that match molecular beams, one of them RPBE), the mean absolute error was 0.41 eV (46% of the mean size) in rev-vdW-DF2, 0.50 (55%) in r²SCAN+rVV10, 0.35 (39%) in optB88-vdW and 0.16 (18%) in RPBE. On average rev-vdW-DF2 put the 7 from the gas 0.56 eV (77%) too low, the 5 splittings on the surface 0.29 eV (31%) too low and the 3 recombinations 0.28 eV (22%) too high. In rev-vdW-DF2, 29 differences between them of over 0.2 eV (0.87 on average) were 58% off, and 86% had the right sign. So rev-vdW-DF2 missed our pass mark (0.2 eV and 25%, with differences under 50% off and 85% right in sign). RPBE met it. Trends between faces are barely tested. No measured case had a halogen, a precursor or a large ligand, or was on Mo or a silicide.", "That check is of clean faces. Among spectators only two values were checked, water's binding among O on Ru and CO's barrier to burning among O on Rh (with 0.44 of a layer, against the measured 0.5), and the mean absolute error was 0.18 eV (20% of the mean size) in rev-vdW-DF2, 0.33 (37%) in r²SCAN+rVV10, 0.18 (21%) in optB88-vdW and 0.27 (30%) in RPBE. These are too few for a pass.", "A lower arrangement may exist. A fragment that is no step's reactant has seldom had such a start.", "Of 161 random states and tops on covered faces, a search twice as long from another seed found one lower by over 0.1 eV for 29 (18%), by 1.12 eV at most, and only a higher one for 25. It found one for 1 of the 2 that had none.", "In 14 random cases with no spin in the narrower cells, VASP's r²SCAN+rVV10 gave the saddles' heights over their two ends within 0.008 eV of this program's on average (1.0% of their mean size), and 0.04 eV at worst."], "outcome": "In DFT a rough band between a minimum of the reactants and one of the products showed no saddle above both, so the top is the highest minimum on it.", "top_above_the_free_molecule_eV": {"covered": {"rev-vdW-DF2": -2.67, "r²SCAN+rVV10": -2.63, "optB88-vdW": -2.71, "RPBE": -2.04, "range": "0.67 eV, 27% of their mean size (0.08 eV without RPBE)", "signs": "agree"}, "clean": {"rev-vdW-DF2": -2.56, "r²SCAN+rVV10": -2.49, "optB88-vdW": -2.58, "RPBE": -1.97}}, "top_above_the_products_eV": {"covered": {"rev-vdW-DF2": 2.7, "r²SCAN+rVV10": 2.87, "optB88-vdW": 2.7, "RPBE": 2.84, "range": "0.17 eV, 6% of their mean size (0.17 eV without RPBE)"}, "clean": {"rev-vdW-DF2": 2.7, "r²SCAN+rVV10": 2.94, "optB88-vdW": 2.7, "RPBE": 2.6}}, "rise_of_the_top_from_the_clean_face_eV": {"rev-vdW-DF2": -0.12, "r²SCAN+rVV10": -0.14, "optB88-vdW": -0.13, "RPBE": -0.07, "range": "0.07 eV, 61% of their mean size (0.02 eV without RPBE)", "signs": "agree"}, "rates": {"about": "By transition-state theory, at kT/h over the highest in free energy of the top and the two sides, with no tunnelling, diffusion or count of equivalent paths. Where two fragments meet, a constant is per site, and is to be multiplied by both coverages. The adsorbate's atoms vibrate harmonically on a rigid slab, with imaginary modes and those under 50 cm⁻¹ raised to that, which understates the entropy of what is loosely bound. They leave out the layer's own vibrations and the entropy of its arrangements. The reactants apart have no energy here, so no rise to them is counted.", "°C": [200, 300, 400], "backward": {"rev-vdW-DF2_zero_point_change_to_the_top_eV": -0.01, "rev-vdW-DF2_prefactor_over_the_top_at_300_°C_per_s": "2.4e+13", "log10_rate_constant_per_s": {"rev-vdW-DF2": [-15.4, -10.3, -6.7], "r²SCAN+rVV10": [-17.1, -11.7, -7.9], "optB88-vdW": [-15.3, -10.2, -6.6], "RPBE": [-16.8, -11.5, -7.7], "range": [1.8, 1.5, 1.3], "range_without_RPBE": [1.8, 1.5, 1.3]}}}, "in_rev-vdW-DF2": {"apart": {"O*": "O to 2 Ir"}, "along_the_path": {"before": {"eV_against_the_top_on_the_structures_mesh": 0.0, "parting_O1–O2_Å": 1.48, "bonded": "O to 1 Ir (×2)"}, "top": {"eV_against_the_top_on_the_structures_mesh": 0.0, "parting_O1–O2_Å": 1.48, "bonded": "O to 1 Ir (×2)"}, "after": {"eV_against_the_top_on_the_structures_mesh": -1.91, "parting_O1–O2_Å": 4.11, "bonded": "O to 2 Ir; O to 1 Ir"}}, "at_the_top": {"bonds_to_the_slab_Å": {"O1–Ir(s)": [1.93], "O2–Ir(s)": [1.92]}, "own_bonds_Å": {"O1–O2": 1.48}, "bader_charge_e": -0.81, "bader_charges_e": {"O1": -0.4, "O2": -0.41}, "work_function_eV": {"the_layer_alone": 4.12, "with_it": 4.27}, "wavenumbers_cm-1": "85 253 261 278 554 564", "to_the_nearest_spectators_Å": ["O2–H(l) 2.75", "O2–H(l) 3.20", "O1–H(l) 3.72"], "structure_Å": "O1 0.00 0.00 1.76; O2 0.30 -1.45 1.75; Ir(s) -0.55 0.52 -0.01; Ir(s) -0.01 -2.13 -0.02; H(l) -2.22 -2.08 2.66; H(l) -0.91 -4.38 2.20; H(l) 2.73 2.53 1.86"}}, "notes": ["In rev-vdW-DF2 the minimum just before the top lies 2.43 eV below the lowest state that the reactant's own search found, so no energy or rate is taken from that state.", "Some of the clean face's values are from a cell of another width."], "run_times": ["a search for a fragment's layers with the learned potential PET-MAD (280 atoms): 9,107 s on 16 vCPUs (Intel Xeon).", "anneals by molecular dynamics, and relaxations with a learned potential, and not DFT (168 atoms): 125 s on one shared H100.", "relaxations with a learned potential, and not DFT (168 atoms): 2 s on one shared H100.", "rev-vdW-DF2 relaxation of a slab in our DFT code, 4 runs (168 atoms): 484 to 1,137 s each on 16 vCPUs (AMD EPYC).", "rev-vdW-DF2 single point on a slab in our DFT code, with a search for lower electronic states, 4 runs (168 to 170 atoms): 88 to 848 s each on 16 vCPUs (AMD EPYC, Intel Xeon).", "a search for a fragment's poses with the learned potential PET-MAD (122 atoms): 337 s on 16 vCPUs (Intel Xeon).", "a search for a step's saddles with the learned potential PET-MAD, 2 runs (122 to 170 atoms): 939 to 1,370 s each on 16 vCPUs (AMD EPYC, Intel Xeon).", "a search for a fragment's poses among spectators with the learned potential PET-MAD (170 atoms): 835 s on 16 vCPUs (Intel Xeon).", "rev-vdW-DF2 search for a saddle and its ends in our DFT code, with the learned potential PET-MAD choosing the steps (170 atoms): 8,119 s on 16 vCPUs (Intel Xeon).", "r²SCAN+rVV10 single point on a slab in our DFT code, with a search for lower electronic states, 2 runs (168 to 170 atoms): 439 to 448 s each on 16 vCPUs (AMD EPYC, Intel Xeon).", "optB88-vdW single point on a slab in our DFT code, with a search for lower electronic states, 2 runs (168 to 170 atoms): 255 to 321 s each on 16 vCPUs (Intel Xeon).", "RPBE single point on a slab in our DFT code, with a search for lower electronic states, 2 runs (168 to 170 atoms): 138 to 167 s each on 16 vCPUs (Intel Xeon).", "rev-vdW-DF2 force constants of an adsorbate by finite differences in our DFT code (170 atoms): 939 s on 16 vCPUs (Intel Xeon)."]}